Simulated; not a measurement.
{"formula": "C16H14O10", "space_group": "P-1", "property": "orbital make-up of the electronic states", "method": {"name": "r²SCAN+rVV10, with Löwdin's projections of the states", "program": "our DFT code", "known_error": "In our tests on 61 crystals, our DFT code and VASP agreed within 0.05 eV on a centre and 1 point on a share nine times in ten, but another choice of orbitals often changes a share by 10 to 60% of itself, and typically moves a centre by 0.1 eV, or by 0.3 for an early metal's d and 0.7 for a metal's p."}, "notes": ["Our DFT code projects the states on free atoms' orbitals, made orthogonal by Löwdin's method, and our own script averages over energy, so counts and shares are approximate.", "A shell's centre is the mean energy of the middle 80% of its filled states, over all its element's atoms, and its marks are the means around their 10% and 90% points. Its count includes its share of the bonds, so a formally empty shell has one too.", "Energies are from the valence-band top, and states are counted down to −12 eV. A shell may have gaps between its marks, so its centre is a mean and needn't be a level. Weight in a distant band can pull a mark far out, and the centre too.", "The shares of the highest filled and the lowest empty state are means over any states that are degenerate with them. Those within 0.3 eV can differ, since a flatter band nearby can outweigh that state.", "The rest of the states lies in shells that aren't named, such as most elements' outer s, or in no orbital, as between the atoms.", "The remaining notes are on the crystal's structure and ground state.", "In a crystal of molecules, the gap in r²SCAN+rVV10 was typically 35 to 45% narrower than by G₀W₀ in our tests."], "caution": "Some of these results are doubtful; see the notes after them.", "structure": {"cell": {"a": 6.083, "b": 5.791, "c": 10.896, "alpha": 91.76, "beta": 92.79, "gamma": 112.65}, "sites": [["C", "2i", 0.0141, 0.1198, 0.1651], ["C", "2i", 0.037, 0.7387, 0.6265], ["C", "2i", 0.0476, 0.9247, 0.9618], ["C", "2i", 0.0768, 0.7411, 0.7625], ["C", "2i", 0.203, 0.8226, 0.0132], ["C", "2i", 0.2266, 0.633, 0.8162], ["C", "2i", 0.2886, 0.6781, 0.9417], ["C", "2i", 0.2991, 0.4545, 0.745], ["H", "2i", 0.1304, 0.0426, 0.2107], ["H", "2i", 0.1942, 0.311, 0.5047], ["H", "2i", 0.2574, 0.852, 0.1103], ["H", "2i", 0.267, 0.8172, 0.3872], ["H", "2i", 0.4014, 0.595, 0.9854], ["H", "2i", 0.4638, 0.6918, 0.2617], ["H", "2i", 0.5198, 1.0105, 0.3669], ["O", "2i", 0.1794, 0.3325, 0.6533], ["O", "2i", 0.2036, 0.7953, 0.5589], ["O", "2i", 0.1853, 0.3149, 0.4131], ["O", "2i", 0.3792, 0.8804, 0.3236], ["O", "2i", 0.4906, 0.4305, 0.7917]], "relaxed_in": "r²SCAN+rVV10", "starting_structure": "a measured one from the Crystallography Open Database"}, "values": {"filled_shells": {"C 2p": {"electrons_per_atom": 2.5, "centre_eV": -4.91, "lower_mark_eV": -9.5, "upper_mark_eV": -0.9}, "H 1s": {"electrons_per_atom": 0.5, "centre_eV": -6.53, "lower_mark_eV": -10.2, "upper_mark_eV": -3.1}, "O 2p": {"electrons_per_atom": 4.7, "centre_eV": -4.11, "lower_mark_eV": -8.4, "upper_mark_eV": -1.3}}, "shares_within_0.3_eV_of_the_valence_band_top_percent": {"C 2p": 87, "O 2p": 12, "the rest": 1}, "shares_within_0.3_eV_of_the_conduction_band_bottom_percent": {"C 2p": 80, "O 2p": 16, "H 1s": 1, "the rest": 3}, "shares_of_the_highest_filled_state_percent": {"C 2p": 84, "O 2p": 15, "the rest": 1}, "shares_of_the_lowest_empty_state_percent": {"C 2p": 80, "O 2p": 15, "H 1s": 1, "the rest": 4}}, "ground_state": {"method": "r²SCAN+rVV10", "program": "our DFT code", "energy_above_hull_meV_per_atom": 139, "magnetic_order": "none"}, "notes_on_the_results": {"notes": ["What a shell has below the lowest energy that is counted, as in the 2s bands of N, O and F, is left out, so its count can be short. That limit may run through a band here, so the marks and centres of H 1s may depend on it.", "The remaining notes are on the crystal's structure and ground state.", "The crystal's relaxation moved far from the starting structure.", "Its volume ends 9% smaller and its cell's b ends 13% shorter than in the measured structure from which it began. The calculation leaves out thermal and zero-point expansion."]}, "run_times": {"this_property": ["Our DFT code, r²SCAN+rVV10 single point with density of states (40 atoms, 75 k-points, 550-point k-mesh for the density of states): 69 s on 16 vCPUs (AMD EPYC)."]}}